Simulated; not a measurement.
{"formula": "Nd5As2O10Cl", "space_group": "C2/m", "property": "effective masses", "method": {"name": "r²SCAN without spin–orbit coupling or phonons, as the bare bands' conductivity masses, averaged over each edge's carriers at 300 K", "program": "Our DFT code and BoltzTraP2 26.3.1"}, "notes": ["A carrier's mass is the harmonic mean over directions.", "The distance to the next band is the least at one k-point, among the states within 0.1 eV of the edge.", "Real 4f levels, which are left out, can lie within the gap, and then take the place of a band edge.", "Coordinates of k are in the reciprocal axes of the conventional cell.", "The remaining notes are on the crystal's structure and ground state.", "Nd is calculated as trivalent, with its 4f electrons held in the core, so their moment and levels are left out. Its PAW file is pslibrary's, regenerated with an added f projector that was set by agreement with VASP.", "The gap in r²SCAN is usually too narrow, but the 4f levels that are left out, above all Pr's and Tb's, can really lie inside a wide gap, and make the real one narrower still."], "caution": "Some of these results are doubtful; see the notes after them.", "structure": {"cell": {"a": 12.483, "b": 5.695, "c": 9.069, "beta": 116.65}, "sites": [["Nd", "2a", 0, 0, 0], ["Nd", "4i", 0.2525, 0, 0.8703], ["Nd", "4i", 0.5015, 0, 0.2936], ["As", "4i", 0.2159, 0, 0.3911], ["O", "4i", 0.3587, 0, 0.3962], ["O", "8j", 0.1199, 0.2536, 0.9153], ["O", "8j", 0.1424, 0.2333, 0.2474], ["Cl", "2c", 0, 0, 0.5]], "relaxed_in": "r²SCAN", "starting_structure": "a calculated one from the Materials Project"}, "values": {"electron_mass_mₑ": 0.83, "electron_masses_by_direction_mₑ": {"along c": 0.73, "normal to the bc plane": 0.85, "along b": 0.93}, "electron_density_of_states_mass_mₑ": 0.8, "effective_density_of_conduction_states_at_300_K_per_cm3": 1.8e+19, "conduction_bottom_at": "Γ", "distance_to_the_next_conduction_band_eV": 0.31, "hole_mass_mₑ": 5.0, "hole_masses_by_direction_mₑ": {"along c": 3.1, "normal to the bc plane": 6.6, "along b": 7.9}, "hole_density_of_states_mass_mₑ": 7.6, "effective_density_of_valence_states_at_300_K_per_cm3": 5.3e+20, "valence_top_at": "zone-boundary point k = (0.5, 0.5, 0)", "distance_to_the_next_valence_band_eV": 0.19}, "ground_state": {"method": "r²SCAN", "program": "our DFT code", "energy_above_hull_meV_per_atom": 0, "magnetic_order_without_4f_moments": "none"}, "notes_on_the_results": {"on_the_method": {"known_error": "We have no test on bands as narrow as its holes', whose masses depend strongly on the functional, and whose real carriers often hop as small polarons."}}, "run_times": {"this_property": ["Our DFT code, r²SCAN single point with band energies, 5 runs (18 atoms, 36 k-points): from 8 s (bands at 57 k-points) to 23 s (bands at 289 k-points) on 16 vCPUs (AMD EPYC), summing to 75 s.", "BoltzTraP2, band interpolation and Boltzmann transport (18 atoms, 4 bands, 480 irreducible k-points): 6 s on 4 vCPUs (AMD EPYC).", "Together these used 20 vCPU-minutes."]}}